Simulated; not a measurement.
{"formula": "Ba2MgIrO6", "space_group": "Fm-3m", "property": "magnetic ground state among collinear orders", "method": {"name": "r²SCAN", "program": "dft", "known_error": "On insulators without a U in our tests, it told rightly whether a magnet has a net moment or is an antiferromagnet in 124 of 135, missed measured ordered moments by 0.4 μB on average, and gave an order to 9 of 22 that really have none. Its competing phases and elements may have used one too. Put on one zero, their energies agreed within 0.13 meV per atom in nine of ten, but about one magnetic run in fifty ended in another state."}, "notes": ["The moments are spins alone, and a site's is that within a sphere whose radius is about 0.4 of its atom's shortest bond. That holds only a third to three quarters of a 4d or 5d ion's spin.", "The values with spin–orbit coupling rest on a further run, with no atom moved and the spins started along c. All the others leave it out.", "The magnetic orders were compared without spin–orbit coupling, which is strong on Ir, and can change which is lowest."], "caution": "Some of these results are doubtful; see the notes after them.", "values": {"magnetic_order": "antiferromagnetic", "kind_of_order_is_decided_in_this_method": true, "net_moment_μB_per_formula_unit": 0.0, "site_moments_μB": {"Ir": [1.1, -1.1], "O": [0.18, -0.18]}, "with_spin_orbit": {"sizes_of_spin_moments_μB": {"Ir": 1.03, "O": 0.17}}, "without_it_on_the_same_k_points": {"sizes_of_spin_moments_μB": {"Ir": 1.1, "O": 0.18}}, "list_of_orders": [{"order": "the ground state's order (spins opposed in 2/3 of the Ir–Ir pairs at 5.72 Å)", "energy_meV_per_magnetic_atom": -65}, {"order": "spins opposed in half of the Ir–Ir pairs at 5.72 Å", "energy_meV_per_magnetic_atom": -50}, {"order": "parallel spins", "energy_meV_per_magnetic_atom": 0}, {"order": "no moments", "energy_meV_per_magnetic_atom": 471}]}, "structure": {"cell": {"a": 8.08}, "sites": [["Ba", "8c", 0.25, 0.25, 0.25], ["Mg", "4a", 0, 0, 0], ["Ir", "4b", 0.5, 0.5, 0.5], ["O", "24e", 0.26, 0, 0]], "relaxed_in": "r²SCAN", "starting_structure": "a calculated one from the Alexandria database"}, "ground_state": {"method": "r²SCAN", "program": "dft", "energy_above_hull_meV_per_atom": 0}, "notes_on_the_results": {"notes": ["By their coarse meshes of k-points, the list's energies can be several meV off.", "Spins are opposed in 2/3 of the Ir–Ir pairs at 5.71 Å and in none at 8.08 Å. The spins form alternating (100) layers, 4.0 Å apart.", "This is the lowest state found from four collinear starts. The list's distances and energies, per Ir, are from rougher runs with fewer k-points, on the structure relaxed from parallel spins. With the two compared states relaxed and with the full k-points, this state lies 66 meV per Ir below parallel spins. In the list, the state at +471 is a metal.", "Without a U, the gap in r²SCAN of a compound with moments on an open d shell can be several times too narrow."]}}